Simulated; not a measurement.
{"formula": "La4BiSe3", "space_group": "Pmmm", "property": "relaxed structure and formation energy", "method": {"name": "r²SCAN+rVV10", "program": "dft"}, "notes": ["A learned potential took the relaxation's first steps, and DFT finished it. No distortion of lower symmetry was looked for, except any that an order of spins or orbitals brings, so the crystal may be unstable against one.", "The values with spin–orbit coupling rest on a further run, with no atom moved. All the others leave it out.", "The hull is built from a list of measured and predicted phases of these elements, in the same method. Most of those were relaxed by a learned potential and then loosely by DFT, which in a few left the potential's cell as it was.", "Without spin–orbit coupling, which lowers free atoms of Tl, Pb, Bi and Po, the cohesive energy is too high.", "The states at the Fermi level are averaged over about 0.1 eV.", "A label such as La1 counts that element's sites, in the structure's order.", "The formation energy is relative to double hcp La, rhombohedral Bi and trigonal Se.", "Our list of phases has no other structure of this formula, so none was compared."], "values": {"formation_energy_eV_per_atom": -1.996, "energy_above_hull_meV_per_atom": 36, "cohesive_energy_eV_per_atom": 5.44, "band_gap_eV": 0.0, "states_at_fermi_level_per_eV_per_atom": 0.56, "unenhanced_sommerfeld_coefficient_mJ_per_K2_per_mol_of_atoms": 1.32, "density_g_per_cm3": 6.88, "volume_Å3_per_atom": 30.23, "magnetic_order": "none", "formation_energy_with_spin_orbit_eV_per_atom": -1.993, "band_gap_with_spin_orbit_eV": 0.0, "states_at_fermi_level_with_spin_orbit_per_eV_per_atom": 0.57, "dimensions_of_bonding": 3, "is_polar": false, "nearest_neighbours_Å": {"La–Se": 3.01, "La–Bi": 3.12}, "neighbours": {"La1": "2 Bi at 3.12 Å and 4 Se at 3.12 Å", "La2": "6 Se (4 at 3.10 and 2 at 3.12 Å) [LaSe₆ octahedron]", "La3": "4 Se (2 at 3.01 and 2 at 3.12 Å) and 2 Bi at 3.22 Å [LaSe₄, with angles of 92, 94 and 175°]", "Bi": "6 La (2 at 3.12 and 4 at 3.22 Å) [octahedron, angles 86 to 94°]", "Se1": "6 La (4 at 3.01 and 2 at 3.12 Å)", "Se2": "6 La (2 at 3.10 and 4 at 3.12 Å)"}, "lowest_mixture_of_other_formulas": [{"formula": "LaSe", "space_group": "Fm-3m", "share_of_atoms": 0.75, "formation_energy_eV_per_atom": -2.274, "structure_is_from": "the Materials Project"}, {"formula": "LaBi", "space_group": "Fm-3m", "share_of_atoms": 0.25, "formation_energy_eV_per_atom": -1.305, "structure_is_from": "the Materials Project"}], "energy_above_that_mixture_meV_per_atom": 36}, "structure": {"cell": {"a": 4.399, "b": 6.237, "c": 8.813}, "sites": [["La", "1a", 0, 0, 0], ["La", "1c", 0, 0, 0.5], ["La", "2t", 0.5, 0.5, 0.2661], ["Bi", "1e", 0, 0.5, 0], ["Se", "1g", 0, 0.5, 0.5], ["Se", "2s", 0.5, 0, 0.2515]], "relaxed_in": "r²SCAN+rVV10", "before_relaxation": {"source": "a calculated one from the Alexandria database", "space_group": "Pmmm", "cell": {"a": 4.407, "b": 6.259, "c": 8.866}, "sites": [["La", "1a", 0, 0, 0], ["La", "1c", 0, 0, 0.5], ["La", "2t", 0.5, 0.5, 0.2663], ["Bi", "1e", 0, 0.5, 0], ["Se", "1g", 0, 0.5, 0.5], ["Se", "2s", 0.5, 0, 0.252]]}}, "notes_on_the_results": {"notes": ["Through its 4 Se, La1 shares edges with 4 La, and corners with 12 La (La–Se–La 92 to 180°). Through its 6 Se, La2 shares edges with 12 La, and corners with 6 La (La–Se–La 180°). Through its 4 Se, La3 shares edges with 5 La, and corners with 10 La (La–Se–La 92 to 180°). That count leaves out Bi.", "The relaxed crystal is itself among the listed phases, one from Alexandria.", "No lower state came from starting with parallel or opposed spins."], "on_the_method": {"known_error": "On compounds with a large volume per atom in our tests, it missed measured formation enthalpies by 0.06 eV per atom and volumes by 1.7% on average. Its competing phases and elements may have used any of our builds. Put on one zero, their energies agreed within 0.13 meV per atom in nine of ten, but about one magnetic run in fifty ended in another state."}}, "run_times": {"relaxation_and_ground_state": ["The learned potential PET-MAD, first guess at the structure, which DFT may not use (8 atoms): 7 s on 4 vCPUs (AMD EPYC).", "r²SCAN+rVV10 single point, 9 runs (8 atoms): from 11 s (140 k-points, light settings) to 35 s (140 k-points, spin-polarised, light settings) on 4 vCPUs (AMD EPYC), summing to 3.4 min.", "r²SCAN+rVV10 single point, 3 runs (16 atoms, spin-polarised, light settings): from 13 s to 14 s (both of those: 72 k-points) on 16 vCPUs (AMD EPYC), summing to 40 s.", "r²SCAN+rVV10 relaxation (8 atoms, 144 k-points, 4 steps): 10 s on 16 vCPUs (AMD EPYC).", "r²SCAN+rVV10 single point with band energies (8 atoms, 200 k-points, bands at 192 k-points): 12 s on 16 vCPUs (AMD EPYC).", "r²SCAN+rVV10 single point with density of states (8 atoms, 108 k-points, 864-point k-mesh for the density of states): 12 s on 16 vCPUs (AMD EPYC).", "r²SCAN+rVV10+SOC single point with density of states (8 atoms, 108 k-points, 864-point k-mesh for the density of states): 45 s on 16 vCPUs (AMD EPYC).", "Together these used 46 vCPU-minutes."]}}